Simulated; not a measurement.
{"step": "HCl* → Cl* + H*", "covered_by": "Cl*, 12 in the cell, or 8.9 a nm²", "face": "Mo₃Si(110)", "about": "Part of a network of reactions for the thermal atomic layer deposition of Mo3Si on itself. The slab was cut from the crystal at rev-vdW-DF2's lattice (a = 4.891 Å), and is 6.7 Å thick, with its lowest 44% of atoms held and Si outermost. In rev-vdW-DF2 it had the lowest surface energy of 15 endings of 5 low-index faces that aren't polar, each in its smallest cell, at chemical potentials midway between those of the film's equilibria with its two neighbouring solids. In rev-vdW-DF2's tests of this slab with Cl, CO and an adatom, a finer k-mesh than the energies' moved an energy of adsorption by up to 0.008 eV (0.5%), a wider cell (where the site was the same) by 0.005 eV (0.3%), and more held layers by 0.05 eV (3.1%), where the percentages are of those energies' mean size.", "method": "Plane-wave PAW DFT in our DFT code. rev-vdW-DF2 made the structures and vibrations, from starts that learned potentials proposed, and r²SCAN+rVV10, optB88-vdW and RPBE are single points on those structures. optB88-vdW is close kin to rev-vdW-DF2, so their agreement shows little. RPBE has no dispersion, so it binds large fragments too weakly, to the slab and to each other. A star marks what is adsorbed. Energies are electronic, with no zero-point energy unless they say so. PET-MAD ran with D3 dispersion. The slab is Mo48Si24, with its lowest 32 atoms held, in a cell of 1.35 nm² by 25 Å, with a dipole correction. Its k-mesh is 2×2 shifted for structures and 3×3 shifted for energies, which are extrapolated from a Gaussian smearing of 0.2 eV. Each energy had a search for lower electronic states. rev-vdW-DF2's also tested for a magnet, and the other methods have spin only where it found one. In a bond or a structure the slab's atoms are marked (s) and the layer's (l), and z is from the slab's highest atom under the layer alone. Atoms count as bonded within 1.22 times the sum of their covalent radii plus 0.1 Å, and hollows of different stacking aren't told apart. Wavenumbers are with the slab held still, so by the reduced mass the stretch of a bond to one of its atoms is too low, by up to about half where that atom is much the lighter. The layer is held still too, so the stretch of a heavy atom's bond to one of its light atoms can be several times too low. The layer's copies are spectators, and whatever the equation names is added to them. Every structure has that same count, which stay whole on the slab but are arranged anew, and its energy is taken against the layer alone, as its own search arranged it, which needn't be the lowest way. What is added can squeeze the spectators into the rest of a small cell, which can cost more than on a wide face at this coverage. Only a metal atom that is added, bare or in a complex, may bond to spectators, and not if one of its ligands is their like. Any other bond to one counts as another species, and so as another step. Whether such a layer would form, or last at a process's temperature, isn't tested here. Each reactant and product is at its lowest found, in a cell of its own with the whole layer.", "the_layer_alone_in_rev-vdW-DF2": {"copies_by_their_bonds": {"Cl to 1 Mo": 4, "Cl to 1 Si": 4, "Cl to 1 Mo and 1 Si": 4}}, "search": "The learned potential PET-MAD began 18 scans and 40 guesses with the bonds half made, tried tops in 64 further arrangements of the spectators, and refined the lowest. DFT tried 3 of its lowest paths, and a lower one may exist. Moves between sites, of the spectators too, are taken to be faster than the step.", "known_errors": ["Against 15 barriers of small molecules on Ru, Rh, Ir and NiAl, derived from measurements (three are those of functionals that match molecular beams, one of them RPBE), the mean absolute error was 0.41 eV (46% of the mean size) in rev-vdW-DF2, 0.50 (55%) in r²SCAN+rVV10, 0.35 (39%) in optB88-vdW and 0.16 (18%) in RPBE. On average rev-vdW-DF2 put the 7 from the gas 0.56 eV (77%) too low, the 5 splittings on the surface 0.29 eV (31%) too low and the 3 recombinations 0.28 eV (22%) too high. In rev-vdW-DF2, 29 differences between them of over 0.2 eV (0.87 on average) were 58% off, and 86% had the right sign. So rev-vdW-DF2 missed our pass mark (0.2 eV and 25%, with differences under 50% off and 85% right in sign). RPBE met it. Trends between faces are barely tested. No measured case had a halogen, a precursor or a large ligand, or was on Mo or a silicide.", "That check is of clean faces. Among spectators only two values were checked, water's binding among O on Ru and CO's barrier to burning among O on Rh (with 0.44 of a layer, against the measured 0.5), and the mean absolute error was 0.18 eV (20% of the mean size) in rev-vdW-DF2, 0.33 (37%) in r²SCAN+rVV10, 0.18 (21%) in optB88-vdW and 0.27 (30%) in RPBE. These are too few for a pass.", "A lower arrangement may exist. A fragment that is no step's reactant has seldom had such a start.", "Of 161 random states and tops on covered faces, a search twice as long from another seed found one lower by over 0.1 eV for 29 (18%), by 1.12 eV at most, and only a higher one for 25. It found one for 1 of the 2 that had none.", "In 14 random cases with no spin in the narrower cells, VASP's r²SCAN+rVV10 gave the saddles' heights over their two ends within 0.008 eV of this program's on average (1.0% of their mean size), and 0.04 eV at worst."], "outcome": "The top is a saddle that was converged on DFT's forces, with a negative curvature along its mode. DFT relaxations from its two sides gave the structures before and after it. Those could stop at 0.05 eV/Å, so either may be a shelf and no true minimum.", "top_above_the_reactants_eV": {"covered": {"rev-vdW-DF2": 1.22, "r²SCAN+rVV10": 1.29, "optB88-vdW": 1.36, "RPBE": 1.96, "range": "0.74 eV, 51% of their mean size (0.14 eV without RPBE)"}, "clean": {"rev-vdW-DF2": 0.06, "r²SCAN+rVV10": 0.06, "optB88-vdW": 0.05, "RPBE": 0.01}}, "top_above_the_free_molecule_eV": {"covered": {"rev-vdW-DF2": 1.02, "r²SCAN+rVV10": 0.99, "optB88-vdW": 1.15, "RPBE": 1.96, "range": "0.97 eV, 76% of their mean size (0.16 eV without RPBE)", "signs": "agree"}, "clean": {"rev-vdW-DF2": -0.23, "r²SCAN+rVV10": -0.26, "optB88-vdW": -0.25, "RPBE": 0.13}}, "top_above_the_products_eV": {"covered": {"rev-vdW-DF2": 1.13, "r²SCAN+rVV10": 1.27, "optB88-vdW": 1.11, "RPBE": 1.14, "range": "0.16 eV, 14% of their mean size (0.16 eV without RPBE)"}, "clean": {"rev-vdW-DF2": 0.92, "r²SCAN+rVV10": 0.96, "optB88-vdW": 0.88, "RPBE": 0.74}}, "reaction_energy_eV": {"covered": {"rev-vdW-DF2": 0.1, "r²SCAN+rVV10": 0.02, "optB88-vdW": 0.25, "RPBE": 0.82, "range": "0.80 eV, 269% of their mean size (0.23 eV without RPBE)", "signs": "too near zero to tell"}, "clean": {"rev-vdW-DF2": -0.87, "r²SCAN+rVV10": -0.9, "optB88-vdW": -0.83, "RPBE": -0.72}}, "rise_of_the_top_from_the_clean_face_eV": {"rev-vdW-DF2": 1.25, "r²SCAN+rVV10": 1.25, "optB88-vdW": 1.4, "RPBE": 1.83, "range": "0.58 eV, 40% of their mean size (0.15 eV without RPBE)", "signs": "agree"}, "rates": {"about": "By transition-state theory, at kT/h over the highest in free energy of the top and the two sides, with no tunnelling, diffusion or count of equivalent paths. Where two fragments meet, a constant is per site, and is to be multiplied by both coverages. The adsorbate's atoms vibrate harmonically on a rigid slab, with imaginary modes and those under 50 cm⁻¹ raised to that, which understates the entropy of what is loosely bound. They leave out the layer's own vibrations and the entropy of its arrangements.", "°C": [200, 300, 400], "forward": {"rev-vdW-DF2_zero_point_change_to_the_top_eV": -0.08, "rev-vdW-DF2_prefactor_over_the_top_at_300_°C_per_s": "1.7e+11", "log10_rate_constant_per_s": {"rev-vdW-DF2": [-1.0, 1.1, 2.6], "r²SCAN+rVV10": [-1.7, 0.5, 2.1], "optB88-vdW": [-2.4, -0.1, 1.6], "RPBE": [-8.9, -5.4, -2.9], "range": [7.9, 6.5, 5.5], "range_without_RPBE": [1.4, 1.2, 1.0]}}, "backward": {"rev-vdW-DF2_zero_point_change_to_the_top_eV": -0.08, "rev-vdW-DF2_prefactor_over_the_top_at_300_°C_per_s": "1.2e+13", "log10_rate_constant_per_s": {"rev-vdW-DF2": [1.8, 3.9, 5.3], "r²SCAN+rVV10": [0.3, 2.6, 4.2], "optB88-vdW": [2.0, 4.0, 5.4], "RPBE": [1.7, 3.7, 5.2], "range": [1.7, 1.4, 1.2], "range_without_RPBE": [1.7, 1.4, 1.2]}}, "from_the_gas": {"about": "Of an ideal gas that is trapped at every collision, and then either leaves or takes this step, on 15 sites a nm². It assumes a free way to where the path begins, which may be a ready hole in the layer, so the real chance may be orders of magnitude lower.", "collisions_per_site_and_s_at_10_Pa": [13000.0, 12000.0, 11000.0], "log10_chance_per_collision_if_the_way_in_is_free": {"rev-vdW-DF2": [-13.1, -11.3, -9.9], "r²SCAN+rVV10": [-12.8, -11.0, -9.6], "optB88-vdW": [-14.5, -12.4, -10.8], "RPBE": [-23.2, -19.6, -17.0], "range": [10.4, 8.6, 7.4], "range_without_RPBE": [1.7, 1.4, 1.2]}}}, "in_rev-vdW-DF2": {"apart": {"HCl*": "it lies clear of the slab", "Cl*": "Cl to 1 Mo", "H*": "H to 2 Mo"}, "along_the_path": {"before": {"eV_against_the_top_on_the_structures_mesh": -0.64, "parting_Cl1–H2_Å": 1.41, "bonded": "Cl to 1 Mo"}, "top": {"eV_against_the_top_on_the_structures_mesh": 0.0, "parting_Cl1–H2_Å": 1.5, "bonded": "Cl to 1 Mo; H to 1 Mo"}, "after": {"eV_against_the_top_on_the_structures_mesh": -0.99, "parting_Cl1–H2_Å": 2.8, "bonded": "Cl to 1 Si; H to 2 Mo and 1 Si"}}, "at_the_top": {"bonds_to_the_slab_Å": {"Cl1–Mo(s)": [2.62], "H2–Mo(s)": [2.09]}, "own_bonds_Å": {"Cl1–H2": 1.5}, "bader_charge_e": -0.26, "bader_charges_e": {"Cl1": -0.36, "H2": 0.1}, "work_function_eV": {"the_layer_alone": 5.84, "with_it": 5.59}, "wavenumbers_cm-1": "584i 127 156 254 455 1164", "to_the_nearest_spectators_Å": ["H2–Cl(l) 2.62", "Cl1–Cl(l) 3.14", "Cl1–Cl(l) 3.19"], "structure_Å": "Cl1 0.00 0.00 1.95; H2 -0.06 -1.11 0.94; Mo(s) -0.32 0.24 -0.64; Cl(l) 0.68 -3.54 1.57; Cl(l) -1.84 2.54 2.11; Cl(l) -2.39 -2.11 2.08"}}, "notes": ["On the clean face, the saddle's mode hardly changes the reacting Cl–H distance, so it's mainly another motion, such as a turn, a slide or an approach to the slab."], "run_times": ["a search for a fragment's layers with the learned potential PET-MAD (92 atoms): 3,029 s on 16 vCPUs (AMD EPYC).", "anneals by molecular dynamics, and relaxations with a learned potential, and not DFT (84 atoms): 100 s on one shared H100.", "relaxations with a learned potential, and not DFT (84 atoms): 2 s on one shared H100.", "rev-vdW-DF2 relaxation of a slab in our DFT code, 5 runs (84 atoms): 75 to 154 s each on 16 vCPUs (AMD EPYC).", "rev-vdW-DF2 single point on a slab in our DFT code, with a search for lower electronic states, 4 runs (84 to 86 atoms): 36 to 299 s each on 16 vCPUs (AMD EPYC).", "a search for a fragment's poses with the learned potential PET-MAD (74 atoms): 133 s on 16 vCPUs (AMD EPYC).", "a search for a step's saddles with the learned potential PET-MAD, 2 runs (74 to 86 atoms): 1,047 to 1,376 s each on 16 vCPUs (AMD EPYC).", "a search for a fragment's poses among spectators with the learned potential PET-MAD (86 atoms): 342 s on 16 vCPUs (AMD EPYC).", "rev-vdW-DF2 search for a saddle and its ends in our DFT code, with the learned potential PET-MAD choosing the steps (86 atoms): 1,127 s on 16 vCPUs (AMD EPYC).", "r²SCAN+rVV10 single point on a slab in our DFT code, with a search for lower electronic states, 2 runs (84 to 86 atoms): 141 to 193 s each on 16 vCPUs (AMD EPYC).", "optB88-vdW single point on a slab in our DFT code, with a search for lower electronic states, 2 runs (84 to 86 atoms): 74 to 96 s each on 16 vCPUs (AMD EPYC, Intel Xeon).", "RPBE single point on a slab in our DFT code, with a search for lower electronic states, 2 runs (84 to 86 atoms): 47 to 51 s each on 16 vCPUs (AMD EPYC).", "rev-vdW-DF2 force constants of an adsorbate by finite differences in our DFT code (86 atoms): 173 s on 16 vCPUs (AMD EPYC)."]}